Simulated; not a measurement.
{"material": "amorphous Al₂Hf₂O₇ on GaSb", "family": "amorphous insulators on silicon, germanium and other cubic channels", "design": {"channel": "GaSb", "host": "Hf", "guest": "Al", "share": 0.5, "nitrogen": 0}, "what": "one periodic stack of amorphous Al₂Hf₂O₇ and GaSb(001), with two interfaces", "formula": "Al30Ga48Hf30O117Sb40", "method": "A stack is periodic, with two abrupt interfaces on GaSb(001), and has no native oxide, interlayer, hydrogen or fixed charge. Both of the channel's faces end in Ga. The insulator has just enough extra anions to take the electrons of the faces' cut bonds. The insulator was melted and quenched between the faces by the learned potential PET-MAD, with every mass set to 25 u, under restraints that keep the channel whole, its back bonds free of anions, the anions apart and the film unpolarised. Then r²SCAN relaxed it for up to about eight steps at one k-point, with the channel's inner planes held, and lined up the two sides by the potentials at their atoms. The insulator's edges are medians over 6 cells of the glass alone, which PET-MAD quenched and r²SCAN relaxed. They are from PBE0 with 1/ε∞ of exact exchange, in one snapshot of PET-MAD's zero-point and 300 K vibrations. The channel's edges are HSE06's at r²SCAN's lattice, with the valence edge raised as spin–orbit coupling raises r²SCAN's. The code is our DFT code, but for the channel's lattice and spin–orbit shift and the glass's ε∞, which are VASP's.", "check_against_measurements": {"summary": "This method failed its check, against internal photoemission from one group on 12 channels and photoemission from seven groups on silicon. Between channels, a change in the insulator's conduction edge over the channel's valence edge was 0.68 eV off (root mean square), where 0.5 was allowed and predicting no change gives 0.70. A change of insulator was 0.69 eV off for electrons, against 0.64, and 0.87 for holes, against 0.92. Without silica, both were about twice as far off as predicting no change. Against internal photoemission, the conduction edges of insulators other than silica lay 0.5 eV too low on silicon, on average, and 0.5 eV too high on germanium. Barriers for holes were 0.7 eV too high on average, and Al₂O₃'s and HfO₂'s on silicon 0.9 to 2.3 eV too high. Nine of the alloy channels weren't compared, SiGe among them. The channel's gap, which the barrier for electrons subtracts, is unchecked, as are the density, the permittivity and the bonds.", "properties": {}}, "caveats": ["The potential feels no long-range field, and it sets where the ions near the interface end up, and so the interface's dipole. Melting eight pairs again in r²SCAN moved their mean barriers by up to 0.7 eV, and the standard errors leave that out.", "A stack has a gap if r²SCAN gives it over 0.3 eV at its one k-point. The others are averaged in, and the mean is unsound if they are the majority.", "By our own rule, a cell is partly crystallised if its cations' strongest Bragg peak is over half a perfect crystal's. Glassy ones have 0.15 to 0.4 of it, and some lie between.", "The hybrid's gaps of these glasses can miss those of real films by about 2 eV either way. Silica's is 9.9 eV against a measured 8.9 (Afanas'ev and Stesmans, 2000)."], "against_photoemission": "This very pair wasn't compared. In the check's Al₂O₃ on GaSb, the insulator's conduction edge over the channel's valence edge is within 0.1 eV of one group's measured value, and the barrier for holes is 1.14 eV above what follows from that group's gap of the insulator. This design may miss by another amount.", "this_stack": {"electron_barrier_ev": 2.523, "hole_barrier_ev": 3.603, "r2scan_gap_at_one_k_point_ev": 1.059}, "mean_of_all_stacks": {"electron_barrier_ev": 2.599, "hole_barrier_ev": 3.527, "percent_with_a_gap": 90.0}, "partly_crystallised": false, "strongest_bragg_peak_of_the_cations": 0.192, "mean_atom_of_the_channel_faces": {"bonds_to_insulator_anions": 2.062, "bonds_to_insulator_cations": 0.312, "bonds_along_the_face": 0.0, "share_with_under_four_bonds": 0.0}, "largest_force_left_ev_angstrom": 0.057, "quench_ps": 13.8, "structure_from_learned_potential": {"lattice_angstrom": [[12.272, 0.0, 0.0], [0.0, 12.272, 0.0], [0.0, 0.0, 32.398]], "sites_fractional": [["Ga", 0.0029, 0.9978, 0.4706], ["Ga", 0.1969, 0.2062, 0.4898], ["Ga", 0.9824, 0.4756, 0.4677], ["Ga", 0.2889, 0.8066, 0.4737], ["Ga", 0.4919, 0.0006, 0.4712], ["Ga", 0.7901, 0.2816, 0.4795], ["Ga", 0.5289, 0.5288, 0.467], ["Ga", 0.7478, 0.7241, 0.475], ["Sb", 0.1326, 0.3605, 0.43], ["Sb", 0.3673, 0.1369, 0.4291], ["Sb", 0.1291, 0.8749, 0.4242], ["Sb", 0.3771, 0.6404, 0.4282], ["Sb", 0.6327, 0.3697, 0.4288], ["Sb", 0.8763, 0.1311, 0.4274], ["Sb", 0.6315, 0.8721, 0.4301], ["Sb", 0.8781, 0.6228, 0.4235], ["Ga", 0.0038, 0.2498, 0.379], ["Ga", 0.2551, 0.0068, 0.3794], ["Ga", 0.0024, 0.75, 0.3781], ["Ga", 0.2512, 0.4998, 0.3819], ["Ga", 0.4984, 0.2494, 0.3806], ["Ga", 0.7503, 0.0016, 0.3808], ["Ga", 0.505, 0.755, 0.379], ["Ga", 0.7484, 0.4982, 0.3788], ["Sb", 0.125, 0.125, 0.3314], ["Sb", 0.375, 0.375, 0.3314], ["Sb", 0.125, 0.625, 0.3314], ["Sb", 0.375, 0.875, 0.3314], ["Sb", 0.625, 0.125, 0.3314], ["Sb", 0.875, 0.375, 0.3314], ["Sb", 0.625, 0.625, 0.3314], ["Sb", 0.875, 0.875, 0.3314], ["Ga", 0.0, 0.0, 0.2841], ["Ga", 0.25, 0.25, 0.2841], ["Ga", 0.0, 0.5, 0.2841], ["Ga", 0.25, 0.75, 0.2841], ["Ga", 0.5, 0.0, 0.2841], ["Ga", 0.75, 0.25, 0.2841], ["Ga", 0.5, 0.5, 0.2841], ["Ga", 0.75, 0.75, 0.2841], ["Sb", 0.125, 0.375, 0.2367], ["Sb", 0.375, 0.125, 0.2367], ["Sb", 0.125, 0.875, 0.2367], ["Sb", 0.375, 0.625, 0.2367], ["Sb", 0.625, 0.375, 0.2367], ["Sb", 0.875, 0.125, 0.2367], ["Sb", 0.625, 0.875, 0.2367], ["Sb", 0.875, 0.625, 0.2367], ["Ga", 0.0, 0.25, 0.1894], ["Ga", 0.25, 0.0, 0.1894], ["Ga", 0.0, 0.75, 0.1894], ["Ga", 0.25, 0.5, 0.1894], ["Ga", 0.5, 0.25, 0.1894], ["Ga", 0.75, 0.0, 0.1894], ["Ga", 0.5, 0.75, 0.1894], ["Ga", 0.75, 0.5, 0.1894], ["Sb", 0.125, 0.125, 0.142], ["Sb", 0.375, 0.375, 0.142], ["Sb", 0.125, 0.625, 0.142], ["Sb", 0.375, 0.875, 0.142], ["Sb", 0.625, 0.125, 0.142], ["Sb", 0.875, 0.375, 0.142], ["Sb", 0.625, 0.625, 0.142], ["Sb", 0.875, 0.875, 0.142], ["Ga", 0.0029, 0.9991, 0.0959], ["Ga", 0.2459, 0.2561, 0.0947], ["Ga", 0.0014, 0.5039, 0.0932], ["Ga", 0.249, 0.7488, 0.0908], ["Ga", 0.499, 0.9983, 0.0955], ["Ga", 0.7466, 0.2534, 0.0939], ["Ga", 0.5068, 0.4917, 0.0943], ["Ga", 0.7453, 0.7519, 0.0949], ["Sb", 0.1389, 0.3944, 0.0454], ["Sb", 0.3705, 0.1222, 0.0525], ["Sb", 0.1207, 0.8838, 0.044], ["Sb", 0.381, 0.6036, 0.0444], ["Sb", 0.6334, 0.3789, 0.0413], ["Sb", 0.8722, 0.122, 0.0507], ["Sb", 0.6145, 0.8674, 0.0462], ["Sb", 0.871, 0.6319, 0.0471], ["Ga", 0.021, 0.2411, 0.0144], ["Ga", 0.2242, 0.0363, 0.9996], ["Ga", 0.9543, 0.794, 0.0025], ["Ga", 0.3095, 0.4543, 0.9869], ["Ga", 0.4849, 0.252, 0.0052], ["Ga", 0.7589, 0.9822, 0.0054], ["Ga", 0.5329, 0.6982, 0.9999], ["Ga", 0.7492, 0.5268, 0.9925], ["Al", 0.7226, 0.3661, 0.5991], ["O", 0.9318, 0.6401, 0.7433], ["O", 0.3705, 0.3111, 0.6642], ["O", 0.9659, 0.458, 0.6916], ["Hf", 0.2232, 0.2347, 0.8597], ["Al", 0.6135, 0.1229, 0.9303], ["O", 0.4345, 0.6873, 0.8754], ["Al", 0.3389, 0.676, 0.9195], ["Hf", 0.4432, 0.0103, 0.7397], ["O", 0.2027, 0.9612, 0.5629], ["O", 0.9883, 0.2707, 0.9584], ["O", 0.5874, 0.8268, 0.6351], ["Hf", 0.9115, 0.793, 0.7574], ["O", 0.1292, 0.5094, 0.7395], ["Al", 0.6095, 0.5791, 0.5425], ["O", 0.0062, 0.9886, 0.8305], ["Al", 0.9499, 0.3964, 0.9339], ["O", 0.2413, 0.9885, 0.7529], ["O", 0.1509, 0.9142, 0.8785], ["Al", 0.9279, 0.2116, 0.8753], ["O", 0.3419, 0.4344, 0.7453], ["O", 0.3053, 0.1632, 0.534], ["O", 0.199, 0.2747, 0.612], ["O", 0.8424, 0.3465, 0.5747], ["Hf", 0.715, 0.3824, 0.8987], ["Al", 0.2664, 0.2863, 0.562], ["O", 0.4666, 0.6983, 0.9486], ["Al", 0.3911, 0.4643, 0.5606], ["O", 0.8813, 0.0754, 0.887], ["O", 0.6205, 0.2598, 0.5918], ["O", 0.5941, 0.023, 0.7314], ["O", 0.2632, 0.4338, 0.5396], ["Al", 0.646, 0.2543, 0.7946], ["O", 0.1028, 0.908, 0.6757], ["Hf", 0.1737, 0.7996, 0.5695], ["Hf", 0.737, 0.7983, 0.6679], ["O", 0.083, 0.5913, 0.8124], ["O", 0.081, 0.8454, 0.7621], ["Hf", 0.5631, 0.5854, 0.6743], ["Al", 0.9625, 0.933, 0.6688], ["Hf", 0.5951, 0.6482, 0.9088], ["Hf", 0.2075, 0.433, 0.7912], ["O", 0.8764, 0.3968, 0.498], ["O", 0.0695, 0.2057, 0.8803], ["O", 0.0448, 0.416, 0.5843], ["O", 0.3726, 0.9212, 0.4961], ["Hf", 0.7457, 0.7698, 0.8378], ["O", 0.6727, 0.2488, 0.9213], ["O", 0.1138, 0.0825, 0.4956], ["O", 0.9055, 0.7464, 0.8203], ["O", 0.2044, 0.6391, 0.8821], ["Hf", 0.7567, 0.057, 0.7197], ["Hf", 0.8675, 0.8673, 0.5655], ["Hf", 0.4439, 0.3164, 0.7206], ["Al", 0.0851, 0.0404, 0.5473], ["O", 0.2936, 0.5353, 0.9378], ["O", 0.0268, 0.5244, 0.5194], ["Al", 0.0191, 0.9935, 0.8881], ["Al", 0.1367, 0.4894, 0.5516], ["Hf", 0.155, 0.9434, 0.8122], ["Hf", 0.1978, 0.856, 0.7165], ["O", 0.4932, 0.1576, 0.9579], ["O", 0.2495, 0.6948, 0.7057], ["O", 0.9846, 0.6473, 0.8878], ["Al", 0.7562, 0.6274, 0.5994], ["O", 0.5298, 0.1937, 0.815], ["O", 0.403, 0.3289, 0.5782], ["Al", 0.0996, 0.1816, 0.9395], ["O", 0.0707, 0.461, 0.9257], ["O", 0.2572, 0.7939, 0.9309], ["O", 0.2985, 0.037, 0.9475], ["Hf", 0.4769, 0.2365, 0.6229], ["O", 0.7152, 0.6078, 0.8593], ["O", 0.1329, 0.2751, 0.537], ["O", 0.9749, 0.2467, 0.6382], ["O", 0.2569, 0.2782, 0.7966], ["Al", 0.2752, 0.9271, 0.9108], ["O", 0.8042, 0.766, 0.6106], ["Al", 0.0892, 0.527, 0.6867], ["O", 0.3813, 0.9286, 0.8735], ["Al", 0.9583, 0.6193, 0.8374], ["O", 0.4907, 0.5116, 0.5263], ["Hf", 0.6778, 0.1117, 0.5617], ["Hf", 0.796, 0.9252, 0.9142], ["O", 0.3733, 0.1777, 0.8817], ["O", 0.2057, 0.4699, 0.6619], ["O", 0.9369, 0.9528, 0.6154], ["O", 0.6811, 0.501, 0.5795], ["O", 0.8913, 0.5739, 0.5862], ["O", 0.5974, 0.4897, 0.9108], ["O", 0.8574, 0.9697, 0.7608], ["Al", 0.06, 0.2698, 0.5908], ["O", 0.5855, 0.0524, 0.8853], ["O", 0.3738, 0.9081, 0.6936], ["O", 0.9493, 0.87, 0.9033], ["O", 0.6686, 0.5621, 0.7781], ["O", 0.5253, 0.0544, 0.5253], ["Al", 0.7344, 0.5063, 0.8189], ["O", 0.9775, 0.9542, 0.5272], ["O", 0.7334, 0.1807, 0.5139], ["O", 0.0293, 0.1274, 0.5833], ["Al", 0.2292, 0.3243, 0.6618], ["O", 0.0685, 0.0449, 0.934], ["O", 0.7036, 0.7896, 0.9028], ["Hf", 0.2633, 0.6162, 0.6366], ["O", 0.9033, 0.2038, 0.8227], ["O", 0.6218, 0.7308, 0.7056], ["Hf", 0.4258, 0.8304, 0.6421], ["Al", 0.9766, 0.2573, 0.7817], ["Hf", 0.3486, 0.6091, 0.7441], ["O", 0.4264, 0.7387, 0.7717], ["O", 0.7631, 0.2147, 0.7023], ["O", 0.6544, 0.6338, 0.9713], ["Hf", 0.4209, 0.8089, 0.8313], ["O", 0.8795, 0.3385, 0.8906], ["O", 0.751, 0.3701, 0.6542], ["O", 0.2727, 0.7797, 0.6193], ["O", 0.2475, 0.7962, 0.8189], ["O", 0.1398, 0.1603, 0.9948], ["Hf", 0.0781, 0.7575, 0.9113], ["O", 0.7339, 0.1385, 0.7841], ["Hf", 0.8463, 0.0461, 0.8151], ["O", 0.8781, 0.5143, 0.814], ["Al", 0.1873, 0.4966, 0.9007], ["Al", 0.9221, 0.1033, 0.6234], ["O", 0.4331, 0.0922, 0.6045], ["O", 0.7269, 0.9529, 0.6751], ["Hf", 0.4681, 0.0771, 0.8474], ["O", 0.4469, 0.9618, 0.799], ["O", 0.8168, 0.4532, 0.9491], ["Al", 0.6538, 0.3099, 0.6923], ["O", 0.6305, 0.6993, 0.5697], ["O", 0.293, 0.5788, 0.8014], ["O", 0.8924, 0.823, 0.6942], ["O", 0.0443, 0.7271, 0.9667], ["O", 0.7088, 0.6178, 0.6506], ["O", 0.6002, 0.3164, 0.7469], ["O", 0.649, 0.6102, 0.4912], ["O", 0.8979, 0.335, 0.7469], ["O", 0.8475, 0.882, 0.9767], ["O", 0.4256, 0.673, 0.6597], ["Al", 0.0134, 0.6396, 0.6038], ["O", 0.7696, 0.93, 0.849], ["O", 0.3867, 0.164, 0.7375], ["Hf", 0.5971, 0.6973, 0.7648], ["O", 0.0555, 0.3716, 0.7959], ["O", 0.2206, 0.4088, 0.8577], ["O", 0.7449, 0.7795, 0.7731], ["O", 0.2291, 0.7446, 0.5191], ["O", 0.3753, 0.3213, 0.9743], ["O", 0.583, 0.7733, 0.8238], ["O", 0.7963, 0.1204, 0.5993], ["O", 0.5017, 0.5788, 0.7314], ["O", 0.2257, 0.2429, 0.9247], ["O", 0.8188, 0.7739, 0.5197], ["O", 0.5545, 0.4239, 0.6799], ["O", 0.7003, 0.936, 0.5648], ["O", 0.5496, 0.2175, 0.6776], ["O", 0.7081, 0.0299, 0.9534], ["O", 0.4549, 0.8771, 0.5802], ["Al", 0.9213, 0.448, 0.5537], ["Al", 0.2006, 0.6617, 0.828], ["Hf", 0.8891, 0.3141, 0.682], ["O", 0.1548, 0.6105, 0.5833], ["Hf", 0.9687, 0.489, 0.7592], ["Hf", 0.3802, 0.0197, 0.5519], ["O", 0.0149, 0.7701, 0.5792], ["O", 0.2239, 0.0889, 0.8243], ["O", 0.0547, 0.1499, 0.7644], ["O", 0.0746, 0.6379, 0.6533], ["Al", 0.6006, 0.8392, 0.5804], ["O", 0.9133, 0.0663, 0.6801], ["Al", 0.355, 0.1846, 0.9376], ["O", 0.1876, 0.2577, 0.7067], ["O", 0.3718, 0.5495, 0.6017], ["O", 0.6948, 0.3687, 0.8325], ["Hf", 0.2107, 0.1618, 0.755]]}, "structure_after_r2scan": {"lattice_angstrom": [[12.272, 0.0, 0.0], [0.0, 12.272, 0.0], [0.0, 0.0, 32.398]], "sites_fractional": [["Ga", 0.0002, 0.9974, 0.4693], ["Ga", 0.1931, 0.2061, 0.4883], ["Ga", 0.9774, 0.4761, 0.4664], ["Ga", 0.2863, 0.8055, 0.4729], ["Ga", 0.4887, 0.0003, 0.4709], ["Ga", 0.7865, 0.2798, 0.4786], ["Ga", 0.5251, 0.5278, 0.4658], ["Ga", 0.7433, 0.7221, 0.4746], ["Sb", 0.1286, 0.3611, 0.43], ["Sb", 0.3655, 0.1368, 0.4291], ["Sb", 0.1272, 0.8748, 0.4237], ["Sb", 0.376, 0.6414, 0.4277], ["Sb", 0.6298, 0.3695, 0.4286], ["Sb", 0.8752, 0.1319, 0.427], ["Sb", 0.629, 0.873, 0.4309], ["Sb", 0.8747, 0.6231, 0.4229], ["Ga", 0.0033, 0.2493, 0.3784], ["Ga", 0.2542, 0.0064, 0.379], ["Ga", 0.0014, 0.7488, 0.3777], ["Ga", 0.2499, 0.4993, 0.3819], ["Ga", 0.4974, 0.2484, 0.3801], ["Ga", 0.7491, 0.001, 0.3808], ["Ga", 0.5052, 0.7556, 0.3788], ["Ga", 0.7467, 0.4968, 0.3784], ["Sb", 0.125, 0.125, 0.3314], ["Sb", 0.375, 0.375, 0.3314], ["Sb", 0.125, 0.625, 0.3314], ["Sb", 0.375, 0.875, 0.3314], ["Sb", 0.625, 0.125, 0.3314], ["Sb", 0.875, 0.375, 0.3314], ["Sb", 0.625, 0.625, 0.3314], ["Sb", 0.875, 0.875, 0.3314], ["Ga", 0.0, 0.0, 0.2841], ["Ga", 0.25, 0.25, 0.2841], ["Ga", 0.0, 0.5, 0.2841], ["Ga", 0.25, 0.75, 0.2841], ["Ga", 0.5, 0.0, 0.2841], ["Ga", 0.75, 0.25, 0.2841], ["Ga", 0.5, 0.5, 0.2841], ["Ga", 0.75, 0.75, 0.2841], ["Sb", 0.125, 0.375, 0.2367], ["Sb", 0.375, 0.125, 0.2367], ["Sb", 0.125, 0.875, 0.2367], ["Sb", 0.375, 0.625, 0.2367], ["Sb", 0.625, 0.375, 0.2367], ["Sb", 0.875, 0.125, 0.2367], ["Sb", 0.625, 0.875, 0.2367], ["Sb", 0.875, 0.625, 0.2367], ["Ga", 0.0, 0.25, 0.1894], ["Ga", 0.25, 0.0, 0.1894], ["Ga", 0.0, 0.75, 0.1894], ["Ga", 0.25, 0.5, 0.1894], ["Ga", 0.5, 0.25, 0.1894], ["Ga", 0.75, 0.0, 0.1894], ["Ga", 0.5, 0.75, 0.1894], ["Ga", 0.75, 0.5, 0.1894], ["Sb", 0.125, 0.125, 0.142], ["Sb", 0.375, 0.375, 0.142], ["Sb", 0.125, 0.625, 0.142], ["Sb", 0.375, 0.875, 0.142], ["Sb", 0.625, 0.125, 0.142], ["Sb", 0.875, 0.375, 0.142], ["Sb", 0.625, 0.625, 0.142], ["Sb", 0.875, 0.875, 0.142], ["Ga", 0.0019, 1.0, 0.0959], ["Ga", 0.2455, 0.2566, 0.0948], ["Ga", 1.0, 0.5062, 0.093], ["Ga", 0.2476, 0.749, 0.0908], ["Ga", 0.4985, 0.998, 0.0951], ["Ga", 0.7458, 0.2537, 0.0938], ["Ga", 0.5049, 0.4929, 0.0939], ["Ga", 0.7445, 0.7515, 0.0947], ["Sb", 0.1369, 0.3933, 0.0447], ["Sb", 0.3678, 0.1213, 0.0517], ["Sb", 0.1189, 0.8832, 0.0437], ["Sb", 0.3756, 0.6027, 0.0438], ["Sb", 0.63, 0.3776, 0.0405], ["Sb", 0.8697, 0.1211, 0.05], ["Sb", 0.6122, 0.8658, 0.0453], ["Sb", 0.8683, 0.6312, 0.0461], ["Ga", 0.0175, 0.2399, 0.014], ["Ga", 0.2206, 0.0359, 0.9992], ["Ga", 0.9527, 0.7934, 0.0024], ["Ga", 0.3014, 0.4519, 0.9865], ["Ga", 0.4805, 0.2524, 0.0043], ["Ga", 0.7566, 0.9811, 0.005], ["Ga", 0.5276, 0.6985, 0.9998], ["Ga", 0.7436, 0.5252, 0.9923], ["Al", 0.7165, 0.365, 0.598], ["O", 0.9275, 0.639, 0.742], ["O", 0.3657, 0.3101, 0.6637], ["O", 0.9627, 0.4556, 0.6907], ["Hf", 0.2183, 0.233, 0.8594], ["Al", 0.6081, 0.12, 0.9298], ["O", 0.429, 0.686, 0.8748], ["Al", 0.3338, 0.6734, 0.9189], ["Hf", 0.4372, 0.0078, 0.7391], ["O", 0.1976, 0.9606, 0.5615], ["O", 0.9836, 0.2691, 0.9578], ["O", 0.5816, 0.8257, 0.634], ["Hf", 0.9059, 0.791, 0.7567], ["O", 0.1254, 0.5099, 0.7387], ["Al", 0.6027, 0.5783, 0.5415], ["O", 0.0005, 0.9868, 0.8299], ["Al", 0.9443, 0.3949, 0.9334], ["O", 0.2358, 0.9871, 0.7525], ["O", 0.1455, 0.9121, 0.8778], ["Al", 0.9229, 0.2103, 0.8747], ["O", 0.3374, 0.4321, 0.7448], ["O", 0.3015, 0.1635, 0.5326], ["O", 0.1932, 0.2746, 0.6115], ["O", 0.8346, 0.3451, 0.5725], ["Hf", 0.7101, 0.3801, 0.8984], ["Al", 0.2605, 0.2848, 0.5613], ["O", 0.4607, 0.6949, 0.9483], ["Al", 0.385, 0.4623, 0.5592], ["O", 0.8765, 0.0741, 0.8865], ["O", 0.6145, 0.2582, 0.5909], ["O", 0.5877, 0.0218, 0.7306], ["O", 0.2567, 0.4315, 0.5386], ["Al", 0.6403, 0.2535, 0.794], ["O", 0.097, 0.9069, 0.6756], ["Hf", 0.1672, 0.7992, 0.568], ["Hf", 0.731, 0.7971, 0.6666], ["O", 0.0763, 0.5903, 0.8114], ["O", 0.0747, 0.844, 0.7616], ["Hf", 0.5573, 0.5854, 0.6731], ["Al", 0.9564, 0.9314, 0.6683], ["Hf", 0.5902, 0.6467, 0.9091], ["Hf", 0.2037, 0.4304, 0.7905], ["O", 0.8724, 0.3962, 0.4966], ["O", 0.0642, 0.2047, 0.8796], ["O", 0.0382, 0.4146, 0.5829], ["O", 0.3686, 0.9211, 0.4951], ["Hf", 0.7392, 0.7682, 0.8372], ["O", 0.6678, 0.2457, 0.92], ["O", 0.1098, 0.0823, 0.4943], ["O", 0.8992, 0.7443, 0.8195], ["O", 0.1995, 0.636, 0.8814], ["Hf", 0.7507, 0.056, 0.7191], ["Hf", 0.8625, 0.8666, 0.5644], ["Hf", 0.4389, 0.3142, 0.7201], ["Al", 0.0809, 0.0408, 0.546], ["O", 0.2886, 0.5328, 0.9371], ["O", 0.0217, 0.5238, 0.5182], ["Al", 0.0134, 0.9916, 0.8874], ["Al", 0.1305, 0.4885, 0.5504], ["Hf", 0.1495, 0.942, 0.8119], ["Hf", 0.1917, 0.8548, 0.7162], ["O", 0.4883, 0.1561, 0.9574], ["O", 0.2436, 0.6949, 0.7048], ["O", 0.9789, 0.6458, 0.8869], ["Al", 0.7504, 0.6267, 0.5981], ["O", 0.524, 0.1919, 0.814], ["O", 0.3973, 0.3274, 0.5774], ["Al", 0.0947, 0.1801, 0.9391], ["O", 0.0658, 0.4586, 0.9252], ["O", 0.2522, 0.7916, 0.93], ["O", 0.2938, 0.0353, 0.9466], ["Hf", 0.4704, 0.2348, 0.6222], ["O", 0.7105, 0.606, 0.8584], ["O", 0.1272, 0.2715, 0.5365], ["O", 0.9689, 0.246, 0.6373], ["O", 0.251, 0.2752, 0.7959], ["Al", 0.27, 0.925, 0.9102], ["O", 0.7993, 0.7648, 0.6096], ["Al", 0.0846, 0.5272, 0.686], ["O", 0.375, 0.9274, 0.8726], ["Al", 0.9519, 0.6173, 0.8367], ["O", 0.4845, 0.51, 0.5248], ["Hf", 0.6727, 0.1114, 0.5606], ["Hf", 0.7912, 0.9225, 0.9141], ["O", 0.369, 0.1775, 0.8811], ["O", 0.2017, 0.4697, 0.6614], ["O", 0.932, 0.951, 0.6149], ["O", 0.674, 0.4998, 0.5786], ["O", 0.885, 0.5727, 0.5847], ["O", 0.5941, 0.4882, 0.9108], ["O", 0.8507, 0.9684, 0.7603], ["Al", 0.0548, 0.2686, 0.5899], ["O", 0.5791, 0.0502, 0.8846], ["O", 0.3684, 0.9068, 0.6927], ["O", 0.9442, 0.8683, 0.9025], ["O", 0.6607, 0.5598, 0.7774], ["O", 0.5202, 0.055, 0.5251], ["Al", 0.7278, 0.5047, 0.8181], ["O", 0.973, 0.9541, 0.5261], ["O", 0.7296, 0.1772, 0.5126], ["O", 0.024, 0.1261, 0.5825], ["Al", 0.2246, 0.3242, 0.6614], ["O", 0.0637, 0.0434, 0.9331], ["O", 0.6988, 0.787, 0.9025], ["Hf", 0.2578, 0.6154, 0.6349], ["O", 0.8984, 0.2021, 0.8222], ["O", 0.6188, 0.7274, 0.7048], ["Hf", 0.4194, 0.8302, 0.6407], ["Al", 0.9715, 0.2565, 0.7813], ["Hf", 0.3416, 0.6076, 0.7434], ["O", 0.4193, 0.7367, 0.7712], ["O", 0.7576, 0.2138, 0.7015], ["O", 0.6491, 0.633, 0.9712], ["Hf", 0.4154, 0.8073, 0.8307], ["O", 0.8747, 0.3373, 0.8899], ["O", 0.746, 0.3682, 0.653], ["O", 0.2678, 0.7789, 0.6172], ["O", 0.2411, 0.7936, 0.8182], ["O", 0.1357, 0.1591, 0.994], ["Hf", 0.0728, 0.7559, 0.9105], ["O", 0.7281, 0.1376, 0.7836], ["Hf", 0.8401, 0.0445, 0.8147], ["O", 0.8717, 0.5134, 0.8127], ["Al", 0.1821, 0.4945, 0.9001], ["Al", 0.9174, 0.1015, 0.6224], ["O", 0.4227, 0.0914, 0.6044], ["O", 0.7211, 0.9516, 0.6746], ["Hf", 0.4621, 0.0758, 0.8468], ["O", 0.4422, 0.9598, 0.7983], ["O", 0.8117, 0.4517, 0.9486], ["Al", 0.6485, 0.3091, 0.6913], ["O", 0.6256, 0.6988, 0.5683], ["O", 0.2867, 0.5768, 0.8006], ["O", 0.886, 0.8215, 0.6935], ["O", 0.0405, 0.7262, 0.9658], ["O", 0.7031, 0.6163, 0.6492], ["O", 0.5953, 0.3148, 0.7461], ["O", 0.6436, 0.6088, 0.4903], ["O", 0.8929, 0.3335, 0.7462], ["O", 0.8447, 0.8806, 0.9762], ["O", 0.4204, 0.6726, 0.6579], ["Al", 0.0072, 0.6385, 0.6024], ["O", 0.765, 0.9277, 0.8485], ["O", 0.3812, 0.1616, 0.7366], ["Hf", 0.5906, 0.6952, 0.7639], ["O", 0.051, 0.3708, 0.7948], ["O", 0.2153, 0.4068, 0.857], ["O", 0.7389, 0.7773, 0.7724], ["O", 0.2253, 0.7447, 0.5183], ["O", 0.3698, 0.3198, 0.9735], ["O", 0.577, 0.7723, 0.8228], ["O", 0.7917, 0.118, 0.5981], ["O", 0.4939, 0.579, 0.7299], ["O", 0.2207, 0.2406, 0.9242], ["O", 0.815, 0.7711, 0.5193], ["O", 0.5504, 0.4235, 0.6791], ["O", 0.6949, 0.9347, 0.5635], ["O", 0.5452, 0.2166, 0.6764], ["O", 0.7032, 0.0278, 0.9529], ["O", 0.4498, 0.8773, 0.5791], ["Al", 0.9152, 0.4466, 0.5521], ["Al", 0.1944, 0.659, 0.8274], ["Hf", 0.8836, 0.3128, 0.6811], ["O", 0.149, 0.6094, 0.5819], ["Hf", 0.9643, 0.488, 0.7584], ["Hf", 0.3739, 0.0191, 0.551], ["O", 0.0087, 0.7682, 0.5778], ["O", 0.2192, 0.0868, 0.8243], ["O", 0.0498, 0.1491, 0.764], ["O", 0.0692, 0.6357, 0.6517], ["Al", 0.5947, 0.8388, 0.5793], ["O", 0.908, 0.0653, 0.6792], ["Al", 0.3502, 0.1833, 0.9371], ["O", 0.1834, 0.2572, 0.7062], ["O", 0.3661, 0.5468, 0.6006], ["O", 0.6888, 0.3669, 0.8319], ["Hf", 0.2056, 0.16, 0.7541]]}, "definitions": "The barrier for holes is the channel's valence edge less the insulator's, and that for electrons is the insulator's conduction edge less the channel's. By our own rule, the glass's valence edge passes over one filled level for every 20 anions, which in oxides usually puts it 0.2 to 0.7 eV under the highest, and with nitrogen can put it further. Its conduction edge passes over up to as many empty levels that are spread over fewer than ten atoms.", "run_times": ["r²SCAN and HSE06 on the channel's crystal in our DFT code (8 atoms): 64 s on 16 vCPUs (AMD EPYC).", "melt, quench and vibrations of the glass with PET-MAD, 6 runs (110 atoms): 1,183 to 3,055 s each on 4 vCPUs (AMD EPYC, Intel Xeon).", "r²SCAN relaxation of the glass in our DFT code, 6 runs (110 atoms): 103 to 421 s each on 16 vCPUs (AMD EPYC, Intel Xeon).", "levels of the glass in our DFT code, once with HSE06 and twice with dielectric-dependent PBE0, 6 runs (110 atoms): 289 to 497 s each on 16 vCPUs (AMD EPYC).", "melt and quench of the insulator on the channel with PET-MAD, 10 runs (265 atoms): 516 to 1,347 s each on 16 vCPUs (AMD EPYC, Intel Xeon).", "r²SCAN relaxation of the stack in our DFT code, 10 runs (265 atoms): 370 to 1,816 s each on 16 vCPUs (AMD EPYC, Intel Xeon)."]}